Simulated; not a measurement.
{"formula": "ZnO", "space_group": "P6_3mc", "property": "core-level binding energy in X-ray photoemission", "of": {"line": "Zn 2p3/2"}, "method": {"name": "HSE06 without the valence electrons' spin–orbit coupling, with a core electron taken out of one atom in a supercell of 72 atoms, and the valence electrons relaxed (ΔSCF)", "program": "dft", "known_error": "In our tests without moments, this calculation in HSE06 put 15 measured lines of elements past Ti too low by 0.4 to 2.8 eV, so only differences between one element's crystals should be set against measurements."}, "notes": ["The hole leaves the supercell charged. The DFT code adds 0.49 eV for its periodic images, with the electrons' permittivity of 4.4 that it gives in r²SCAN.", "Counted from the valence band's top, an energy tells as much of that top as of the atom's charge, and a spectrum that is counted from the Fermi level would lie higher.", "The energies are the calculation's own, with no measured line to set their scale. In the supercell, the DFT code's search for a lower state of the electrons was off. Satellites, vibrations and surfaces are left out.", "The remaining notes are on the crystal's structure and ground state.", "The gap of an oxide of Zn, Cd, In or tetravalent Sn in r²SCAN is often half the real one."], "structure": {"cell": {"a": 3.235, "c": 5.212}, "sites": [["Zn", "2b", "1/3", "2/3", 0], ["O", "2b", "1/3", "2/3", 0.3795]], "relaxed_in": "r²SCAN", "starting_structure": "a measured one from the Crystallography Open Database"}, "values": {"binding_energy_from_the_valence_band_top_eV": 1016.52, "counted_from": "the valence band's top"}, "ground_state": {"method": "r²SCAN", "program": "dft", "energy_above_hull_meV_per_atom": 0, "magnetic_order": "none"}, "notes_on_the_results": {"notes": ["The same calculation in plain r²SCAN gives 1022.67 eV. Part of that difference is the core's own, and alike in all of the element's crystals."]}, "run_times": {"this_property": ["HSE06 single point (4 atoms, 324 k-points): 9 s on 16 vCPUs (AMD EPYC).", "r²SCAN DFPT permittivity and Born charges with their ground state (4 atoms, 486 k-points, 1,764-point k-mesh for the density and further k-points of its own for the field's response): 51 s on 4 vCPUs (AMD EPYC).", "pydefect, image-charge correction: 2 s on 4 vCPUs (AMD EPYC).", "HSE06 ΔSCF core-level binding energy from a ground state and a spin-polarised core-hole run (72 atoms, 18 k-points): 21 min on 32 vCPUs (AMD EPYC).", "r²SCAN single point (4 atoms, 324 k-points): 6 s on 4 vCPUs (AMD EPYC).", "r²SCAN ΔSCF core-level binding energy from a ground state and a spin-polarised core-hole run (72 atoms, 18 k-points): 75 s on 16 vCPUs (AMD EPYC).", "Together these used 12 vCPU-hours."]}}